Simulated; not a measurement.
{"kind": "the pinning of a ferroelectric domain wall by a point defect", "material": "Hf₀.₅Zr₀.₅O₂ (ordered, in planes that alternate along c)", "phase": "the polar orthorhombic phase (Pca2₁), with its long axis a, its polar and spacer layers of oxygen stacked along b, and its polar axis c. Its non-polar parent is taken as the cubic fluorite", "condition": "on its own relaxed lattice", "wall": "180° wall on (100), with the tetragonal pattern reversed and the polar layers in register", "domains": "B is A under the operation (a,b,−c) about a cation's site of the cubic fluorite. The tetragonal pattern is the oxygen columns' alternating shift along a.", "route": "As the wall moves, the threefold oxygens pass through the cations' plane, into the next tetrahedron along c.", "defect": "La in place of Hf paired with a vacancy of O, with a charge of +1", "site": "at (0, 0, 0) and (−0.25, −0.25, 0.25) of the non-polar parent's cell. The oxygen's site has 3 cation neighbours in A and 3 in B", "method": "Plane-wave PAW DFT at 0 K, with no applied field and no zero-point energy, in our DFT code, whose builds are named with the runs below. The main method is r²SCAN+rVV10, on whose forces the structures were relaxed. The periodic cell has 192 sites and two walls, and is 42 Å long. Its vectors are held at the clean cell's, midway through a step. The defect repeats every 7.1 Å along the wall, one to 51 Å², and every energy is for that area. A uniform background balances its charge, with no correction. Its images make a charged sheet, whose field can attract a wall that is more polarisable than a domain. One wall was put at 6 places, 2.6 Å apart. At each, the defect began on its own site, wherever the switching had carried that, and its diffusion wasn't searched. Deep in a domain the defect lies 11.1 Å or more from either wall. Each time DFT relaxed it, the learned potential PET-MAD then relaxed 11 shaken copies, and DFT tried the lowest other forms that it found, and those from the wall's other places, if any. PET-MAD also relaxed up to 22 starts each time with one nearby oxygen moved by about 1 Å. DFT tried up to three low forms from those, and any like forms from the other places, short of a hop, which lowered none of the structures. The cell's second wall has a slightly higher form than the first, and fell out of it in 2 of the relaxations. Each time it was put back and the cell relaxed again, so that its fall wouldn't count as the defect's. Switching carries one part of the defect along, and a wall that leaves it behind wasn't calculated. A wall's stated distance leaves out any slide or lean of under a fifth of a step. At its lowest place, the host's moves and any empty site count from a clean cell whose wall lies only about there, which can shift them by 0.1 Å or more. A climbing elastic band joins each place to the next. It began on the clean wall's path, and on another too where PET-MAD found a lower one from other orders of the moving rows. The values in r²SCAN, PBEsol, LDA and HSE06 are single points on the main method's structures, stretched to each one's own lattice, which tend to agree better than separate relaxations would. Our DFT code's energies are on a shifted 2×2×1 k-mesh, at a cutoff of 540 eV (510 in HSE06). Its search for lower electronic states was on for each of those points, which were closed shells, without spin.", "numerical_checks": "For 55 cases in AlN, GaN and ZnO, a cell of 1.5 or 2 times the area, with longer columns, changed 54 bindings by 0.012 eV on average (7% of their mean size, and 0.15 eV at most, though some under 0.04 eV rose by half or more), and one by 0.22 eV, or 46% (GaN's N vacancy with a charge of +3, which took another form in the wider cell). But the barrier through the defect, less the clean wall's, fell in 46 of the 47 that have one, on average by about 100% of its mean size, and in nine enough to change its sign. For three defects in PbTiO₃, at 2.25 times the area, those two changes were 27% and 87%. For six at HfO₂'s Pbca wall, at twice the area, they were 7% and 104%, and for a charged vacancy the second changed sign. At another of HfO₂'s (010) walls three bindings fell by 8 to 38%, most for a charged vacancy that had held the wall partway through a step. So barriers, and such bindings, hold only for the cell that is named. Other walls of fluorites, and the niobates, hadn't been compared so. In 16 cases VASP's bindings on the same structures differed by 4% on average. Three times as many shaken copies changed none of 15 defects in AlN, HfO₂ and PbTiO₃ by over 1 meV, but shakes can miss a lower form altogether. Only fluorites can have had such starts, and the method says if they did. ", "series": ["The 180° wall on (100), with the tetragonal pattern reversed and the polar layers in register, moving so that the threefold oxygens pass through the cations' plane, into the next tetrahedron along c, in Hf₀.₅Zr₀.₅O₂ (ordered, in planes that alternate along c), on its own relaxed lattice, with a defect at (0, 0, 0) and (−0.25, −0.25, 0.25) of the non-polar parent's cell, in a supercell of 192 sites, changing the defect", "The 180° wall on (100), with the tetragonal pattern reversed and the polar layers in register, moving so that the threefold oxygens pass through the cations' plane, into the next tetrahedron along c, with La in place of a cation paired with a vacancy of O, with a charge of +1, at (0, 0, 0) and (−0.25, −0.25, 0.25) of the non-polar parent's cell, in a supercell of 192 sites, changing the crystal"], "lab_check": "No measured wall energy, barrier or binding energy was found for HfO₂ or ZrO₂, so these values are unchecked. Of the first twelve 180° walls calculated in Hf₀.₅Zr₀.₅O₂, the main method's lowest is the one that is locally Pbca, which is the one that has been imaged (PMC8814215). That is a weak test, since earlier calculations agree. A preprint's line scans find more La at two of HfO₂'s walls than in the domains (arXiv:2603.15041), and our mark, set beforehand, was that La paired with a vacancy binds by over 0.05 eV at more than half of the walls. It does so at four of the six that were calculated, one of them by only 0.07 eV, and the other two give no binding, since the vacancy hops. That too is weak, as it tests only a sign, and our rule for telling a hop was settled after those runs.", "doubts": ["Some of these results are doubtful; see the notes after them."], "frame": "The wall lies in the xy plane, with the domain A above it and B below, and a step moves it upwards, so that B grows. From the non-polar parent, A's cations are shifted against its anions towards +x, and B's towards −x, and at a 90° wall both towards +z as well. A row is a line of atoms along x.", "meanings": "The binding energy is how far the lowest of the wall's places lies below the defect deep in the domain that it prefers. It's about zero or negative for a defect that repels the wall. It's counted from the named site, and another may be far lower even in a domain. The highest climb is the largest rise from any place to a later one as the wall passes, where steps beyond those calculated are taken to have the clean barrier.", "binding_energy_eV": {"r²SCAN+rVV10": 1.035, "r²SCAN": 1.08, "PBEsol": 0.979, "LDA": 0.966, "HSE06": 1.15}, "energy_deep_in_B_less_that_deep_in_A_eV": {"r²SCAN+rVV10": -0.006, "r²SCAN": -0.007, "PBEsol": -0.008, "LDA": -0.007, "HSE06": -0.01}, "clean_wall's_barrier_eV": {"r²SCAN+rVV10": 0.112, "r²SCAN": 0.105, "PBEsol": 0.116, "LDA": 0.138, "HSE06": 0.106}, "highest_climb_to_pass_the_defect_upwards_and_downwards_eV": {"r²SCAN+rVV10": [1.147, 1.267], "r²SCAN": [1.186, 1.304], "PBEsol": [1.098, 1.2], "LDA": [1.105, 1.205], "HSE06": [1.259, 1.373]}, "agreement": "The methods agree on the sign of the defect's binding energy to the wall, and span 16% of the largest value. The methods agree on the sign of the highest climb to pass the defect, in the harder direction, less the clean wall's barrier, and span 16% of the largest value.", "as_the_wall_passes": {"states": ["defect deep in A", "wall 5.9 Å below the pair's middle", "top of band 1", "wall 3.2 Å below the pair's middle", "top of band 2", "wall 1.0 Å above the pair's middle", "top of band 3", "wall 4.7 Å above the pair's middle", "top of band 4", "wall 7.2 Å above the pair's middle", "defect deep in B"], "energies_eV": {"r²SCAN+rVV10": [0.0, 0.037, 0.226, 0.13, 0.216, -1.041, -0.058, -0.077, 0.101, -0.037, -0.006], "r²SCAN": [0.0, 0.039, 0.217, 0.134, 0.199, -1.087, -0.065, -0.074, 0.095, -0.037, -0.007], "PBEsol": [0.0, 0.029, 0.214, 0.111, 0.19, -0.987, -0.046, -0.061, 0.111, -0.031, -0.008], "LDA": [0.0, 0.025, 0.232, 0.104, 0.207, -0.973, -0.036, -0.066, 0.132, -0.032, -0.007], "HSE06": [0.0, 0.037, 0.213, 0.132, 0.189, -1.16, -0.067, -0.069, 0.099, -0.037, -0.01]}}, "in_r²SCAN+rVV10": {"clean_wall_energy_mJ_per_m2": 250, "single_domain": {"lattice_Å": {"a": 5.251, "b": 5.039, "c": 5.063}, "change_of_polarisation_as_the_wall_passes_by_Berry_phases_µC_per_cm2": 134.4}, "deep_in_A": {"La in place of Hf": {"distances_to_the_nearest_counter_ions_Å": [2.26, 2.31, 2.38, 2.45, 2.48, 2.48, 2.8, 3.15], "Bader_charge": 2.11}, "a vacancy of O": {"distances_of_the_nearest_counter_ions_from_the_empty_site_Å": [1.73, 2.34, 2.42, 3.29]}, "from_the_first_part_to_the_second_Å": [0.63, -1.43, -0.74], "furthest_move_of_a_host_atom": "O, by 0.36 Å"}, "deep_in_B": {"La in place of Hf": {"distances_to_the_nearest_counter_ions_Å": [2.26, 2.31, 2.38, 2.45, 2.48, 2.48, 2.8, 3.15], "Bader_charge": 2.11}, "a vacancy of O": {"distances_of_the_nearest_counter_ions_from_the_empty_site_Å": [1.73, 2.34, 2.42, 3.28]}, "from_the_first_part_to_the_second_Å": [-0.63, -1.44, -0.74], "furthest_move_of_a_host_atom": "O, by 0.36 Å"}, "at_the_lowest_of_the_wall's_places": {"La in place of Hf": {"distances_to_the_nearest_counter_ions_Å": [2.24, 2.29, 2.41, 2.49, 2.53, 2.54, 2.74, 2.91], "Bader_charge": 2.12}, "a vacancy of O": {"distances_of_the_nearest_counter_ions_from_the_empty_site_Å": [1.71, 2.23, 2.72, 3.11]}, "from_the_first_part_to_the_second_Å": [-0.28, -1.56, -0.65], "furthest_move_of_a_host_atom": "O, by 0.51 Å"}}, "from_the_last_filled_level_to_the_first_empty_one_on_the_k-mesh_deep_in_A_deep_in_B_and_at_the_lowest_place_eV": {"about": "The charged sheet bends the bands across this cell, which can narrow these by 1 eV or more, and in a squat cell its images can widen them. So they're neither the crystal's gap nor a lone defect's level.", "r²SCAN+rVV10": [3.25, 2.98, 3.72], "HSE06": [4.21, 3.95, 4.73], "with_the_walls_and_no_defect": {"r²SCAN+rVV10": 4.36, "HSE06": 5.48}}, "structure_in_r²SCAN+rVV10": {"about": "The atoms within 3.9 Å of the first-named part of the defect at the lowest of the wall's places, in Å from it.", "atoms": ["La 0.000 0.000 0.000", "O 0.561 -0.695 2.056", "O 1.268 1.229 -1.450", "O -2.268 -0.639 0.485", "O 1.146 1.770 1.316", "O -1.363 1.469 -1.540", "O -1.371 1.619 1.389", "O 1.608 -1.387 -1.731", "O 2.821 -0.500 0.518", "O -0.650 -0.715 -3.144", "Zr 2.260 2.604 -0.129", "Zr 2.401 0.323 2.492", "Zr -2.402 2.596 -0.137", "O -0.209 3.489 -0.626", "O 1.145 -3.200 1.130", "Zr 2.661 -2.443 -0.137", "Zr -2.682 0.302 2.433", "Hf 0.078 -2.533 -2.623", "Hf 0.064 2.647 -2.542", "Hf -0.116 -2.406 2.820", "Zr -2.803 -2.435 -0.129", "Zr 2.479 0.289 -2.847", "Zr -2.553 0.251 -2.816", "O -1.265 -3.383 -1.298", "O -1.363 -3.340 1.344", "Hf -0.128 2.639 2.809"]}, "notes_on_the_results": {"doubts": ["At 2 of its places the flat wall was no minimum, and all or part of it moved with no barrier.", "At its lowest place the wall is partway through a step. Holding it there costs more for a larger area, so the binding depends on the defects' spacing.", "Band 2 has a well on its way. Between its images the highest climbs, upwards and downwards, are 0.25 and 1.26 eV in r²SCAN+rVV10, while the other values count only its top and its ends."]}, "run_times": ["r²SCAN+rVV10 relaxation of the unit cell in our DFT code, with starts or steps proposed by the learned potential PET-MAD, and its Berry phases (12 atoms): 55 s on 8 vCPUs (AMD EPYC).", "r²SCAN+rVV10 relaxations and elastic bands of a clean wall in our DFT code, with starts or steps proposed by the learned potential PET-MAD and a rough term for long-range fields (96 atoms): 1,049 s on 16 vCPUs (AMD EPYC).", "r²SCAN+rVV10 single points in our DFT code, with a search for lower electronic states, 3 runs (96 to 192 atoms): 514 to 5,810 s each on 16 vCPUs (AMD EPYC, Intel Xeon).", "r²SCAN+rVV10 relaxations and elastic bands of the clean wall in the defect's cell, in our DFT code, with starts or steps proposed by the learned potential PET-MAD (192 atoms): 2,527 s on 32 vCPUs (AMD EPYC).", "r²SCAN+rVV10 relaxations of the defect with the wall at one place, in our DFT code, with starts or steps proposed by the learned potential PET-MAD, 10 runs (191 atoms): 103 to 739 s each on 16 vCPUs (AMD EPYC, AMD EPYC 9755, Intel Xeon, Intel Xeon 6975P-C, Intel Xeon Platinum 8488C).", "r²SCAN+rVV10 relaxations in our DFT code, where the defect's forms at the wall's places differed, from each other's (191 atoms): 784 s on 16 vCPUs (AMD EPYC).", "a search by the learned potential PET-MAD for forms of the defect with one anion moved far, and r²SCAN+rVV10 relaxations in our DFT code of any low ones, 8 runs (191 atoms): 163 to 442 s each on 16 vCPUs (AMD EPYC, Intel Xeon, Intel Xeon Platinum 8375C).", "r²SCAN+rVV10 elastic bands of one step of the wall, in our DFT code, with starts or steps proposed by the learned potential PET-MAD, 4 runs (191 atoms): 1,446 to 3,178 s each on 16 vCPUs (AMD EPYC, Intel Xeon, Intel Xeon 6975P-C).", "r²SCAN relaxation of the unit cell in our DFT code, with starts or steps proposed by the learned potential PET-MAD, and its Berry phases (12 atoms): 61 s on 8 vCPUs (AMD EPYC).", "r²SCAN single points in our DFT code, with a search for lower electronic states, 2 runs (191 to 192 atoms): 1,567 to 3,180 s each on 16 vCPUs (AMD EPYC, Intel Xeon).", "PBEsol relaxation of the unit cell in our DFT code, with starts or steps proposed by the learned potential PET-MAD, and its Berry phases (12 atoms): 62 s on 8 vCPUs (AMD EPYC).", "PBEsol single points in our DFT code, with a search for lower electronic states, 2 runs (191 to 192 atoms): 370 to 1,169 s each on 16 vCPUs (Intel Xeon, Intel Xeon Platinum 8488C).", "LDA relaxation of the unit cell in our DFT code, with starts or steps proposed by the learned potential PET-MAD, and its Berry phases (12 atoms): 55 s on 8 vCPUs (AMD EPYC).", "LDA single points in our DFT code, with a search for lower electronic states, 2 runs (191 to 192 atoms): 613 to 835 s each on 16 vCPUs (Intel Xeon).", "HSE06 relaxation of the unit cell in our DFT code, with starts or steps proposed by the learned potential PET-MAD (12 atoms): 60 s on 8 vCPUs (AMD EPYC).", "HSE06 single points in our DFT code, with a search for lower electronic states (192 atoms): 3,895 s on 32 vCPUs (AMD EPYC).", "HSE06 single points in our DFT code, with a search for lower electronic states (191 atoms): 258 s on one H100."]}